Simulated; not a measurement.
{"formula": "LiSrAl3N4", "space_group": "P-1", "property": "spin–orbit splittings at the band edges", "method": {"name": "r²SCAN with spin–orbit coupling", "program": "dft", "known_error": "In our tests on 11 semiconductors with no atom heavier than tellurium, r²SCAN's split-off energies were typically 5% under the measured ones (in Carrier and Wei, arXiv:cond-mat/0403409), while its gaps are usually too narrow, and its spin splittings have had only one test against measurement (Sakano et al., arXiv:1205.3005)."}, "notes": ["The bands, and so the gap, were made self-consistent with spin–orbit coupling, with no atom moved.", "The crystal has an inversion, which with time reversal keeps every level twofold, so no band's spins are split.", "Coordinates of k are in the reciprocal axes of the conventional cell.", "The remaining notes are on the crystal's structure and ground state.", "The gap in r²SCAN is typically 20 to 30% too narrow, by our tests."], "structure": {"cell": {"a": 5.838, "b": 7.473, "c": 9.917, "alpha": 83.63, "beta": 76.83, "gamma": 79.59}, "sites": [["Li", "2i", 0.0313, 0.1738, 0.3881], ["Li", "2i", 0.2897, 0.3203, 0.8552], ["Sr", "2i", 0.4762, 0.1159, 0.1283], ["Sr", "2i", 0.4957, 0.366, 0.3727], ["Al", "2i", 0.031, 0.939, 0.1244], ["Al", "2i", 0.0524, 0.4543, 0.6232], ["Al", "2i", 0.0635, 0.7035, 0.8669], ["Al", "2i", 0.3216, 0.057, 0.6003], ["Al", "2i", 0.325, 0.5597, 0.1019], ["Al", "2i", 0.3318, 0.7915, 0.3525], ["N", "2i", 0.1144, 0.4171, 0.2202], ["N", "2i", 0.1263, 0.145, 0.9957], ["N", "2i", 0.1507, 0.6324, 0.4716], ["N", "2i", 0.1589, 0.9093, 0.7387], ["N", "2i", 0.3018, 0.7908, 0.1674], ["N", "2i", 0.331, 0.2952, 0.6438], ["N", "2i", 0.3373, 0.0228, 0.4117], ["N", "2i", 0.3488, 0.5686, 0.9075]], "relaxed_in": "r²SCAN", "starting_structure": "a calculated one from the Materials Project"}, "values": {"r²SCAN_gap_without_the_coupling_eV": 3.45, "r²SCAN_gap_with_the_coupling_eV": 3.45, "valence_top_at": "near k = (0.12, 0.31, 0.5)", "conduction_bottom_at": "zone-boundary point k = (0.5, 0.5, 0.5)", "valence_spin_splitting_meV": 0, "valence_spin_splitting_coefficient_α_eV_Å": 0, "conduction_spin_splitting_meV": 0, "conduction_spin_splitting_coefficient_α_eV_Å": 0}, "measured": ["Measured: optical gap 4.7 eV."], "ground_state": {"method": "r²SCAN", "program": "dft", "energy_above_hull_meV_per_atom": 0, "magnetic_order": "none"}, "notes_on_the_results": {"notes": ["Without the coupling, neither edge is a threefold level that lies clear of the other bands, so no split-off energy is given."]}, "run_times": {"this_property": ["r²SCAN+SOC single point with band energies (36 atoms, 30 k-points, with a search for the band edges over many further k-points): 41 s on 16 vCPUs (AMD EPYC)."]}}